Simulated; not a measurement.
{"formula": "MgGeWO6", "space_group": "P-31c", "property": "spin–orbit splittings at the band edges", "method": {"name": "r²SCAN with spin–orbit coupling", "program": "dft", "known_error": "In our tests on 11 semiconductors with no atom heavier than tellurium, r²SCAN's split-off energies were typically 5% under the measured ones (in Carrier and Wei, arXiv:cond-mat/0403409), while its gaps are usually too narrow, and its spin splittings have had only one test against measurement (Sakano et al., arXiv:1205.3005)."}, "notes": ["The bands, and so the gap, were made self-consistent with spin–orbit coupling, with no atom moved.", "The crystal has an inversion, which with time reversal keeps every level twofold, so no band's spins are split.", "Coordinates of k are in the reciprocal axes of the conventional cell.", "The remaining notes are on the crystal's structure and ground state.", "The gap in r²SCAN is typically 20 to 30% too narrow, by our tests."], "values": {"r²SCAN_gap_without_the_coupling_eV": 2.89, "r²SCAN_gap_with_the_coupling_eV": 2.87, "valence_top_at": "near k = (0.21, 0, 0)", "conduction_bottom_at": "Γ", "valence_spin_splitting_meV": 0, "valence_spin_splitting_coefficient_α_eV_Å": 0, "conduction_spin_splitting_meV": 0, "conduction_spin_splitting_coefficient_α_eV_Å": 0}, "structure": {"cell": {"a": 4.969, "c": 9.044}, "sites": [["Mg", "2b", 0, 0, 0], ["Ge", "2c", "1/3", "2/3", 0.25], ["W", "2d", "2/3", "1/3", 0.25], ["O", "12i", 0.0044, 0.3596, 0.1355]], "relaxed_in": "r²SCAN", "starting_structure": "a calculated one from the Alexandria database"}, "ground_state": {"method": "r²SCAN", "program": "dft", "energy_above_hull_meV_per_atom": 127, "magnetic_order": "none"}, "notes_on_the_results": {"notes": ["Without the coupling, neither edge is a threefold level that lies clear of the other bands, so no split-off energy is given."]}, "run_times": {"this_property": ["r²SCAN+SOC single point with band energies (18 atoms, 75 k-points, with a search for the band edges over many further k-points): 11 s on 16 vCPUs (AMD EPYC)."]}}